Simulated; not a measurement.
{"title": "Bi dissolved in TaSi₂", "series": ["Bi in silicides, on a metal's site", "Bi in silicides, on a non-metal's site", "Guests in TaSi₂, on the Si site", "Guests in TaSi₂, on the Ta site"], "method": "Plane-wave PAW DFT in our DFT code, in a neutral periodic cell of the ideal crystal, of fixed size, at 0 K, with no zero-point energy or spin–orbit coupling. The learned potential PET-OMat-S 1.0 proposed starting structures, and gives none of the values. r²SCAN relaxed them with quicker settings: a 2×2×2 k-mesh, a smearing of 0.2 eV, coarser grids, larger cores for a host's late metals, and plane waves that fade out around 390 eV. r²SCAN's energies are single points at those structures, on a 5×5×5 mesh (interpolated from a coarser one) with that cutoff at 390 eV and a search for lower electronic and magnetic states, and are extrapolated from a smearing of 0.1 eV to none. PBEsol, RPBE and optB86b-vdW gave single points on the coarse mesh, with spin only where r²SCAN has moments and with those structures stretched to each one's own lattice, and take r²SCAN's correction for the mesh. Tantalum has 13 valence electrons.", "definitions": "A solution energy is that of putting one guest atom in the crystal, and is positive where that costs energy. The guest comes from rhombohedral Bi. A removed host atom goes to a reservoir at either of two limits. Each is where the host meets that pure element (body-centred cubic Ta; diamond-cubic Si) or, if that comes first, where the other element's vacancies cost nothing. Each method has its own limits, which are named as in r²SCAN. These are outer bounds, which ignore antisites, the host's other compounds and any that the guest would form. A relaxation volume is by how much the defect would swell the crystal at a fixed shape (which the bulk modulus also assumes), from the cell's pressure. The strain energy is roughly what that swelling would take off the solution energy, and hasn't been taken off. A route's highest saddle includes the making of any vacancy, and so is its activation energy in equilibrium, along its easiest direction. Routes and sites that aren't listed aren't compared, and may be lower.", "known_errors": "These solution energies haven't been checked against measurements. In compounds, activation energies were on average 51% off the measured ones, and 9 of 10 were too high. That misses our mark for the values. In tests, a final mesh 1.6 times as dense moved 9 solution energies by 0.03 eV on average (0.9% of their size, and 0.06 eV at most). Cells of twice the size moved 15 solution energies by 0.05 eV on average (1.4% of their size, and 0.19 eV at most). VASP in our DFT code's place moved 9 solution energies by 0.01 eV on average (0.3% of their size, and 0.03 eV at most).", "host": {"name": "TaSi₂", "structure": "CrSi₂ type", "space_group": "P6_222 (180)", "r²SCAN lattice constants, Å": [4.777, 4.777, 6.556], "r²SCAN bulk modulus, GPa": 196, "supercell": "162 sites, at least 13.11 Å from their images", "formation energy, eV per atom": {"r²SCAN": -0.46, "PBEsol": -0.58, "RPBE": -0.44, "optB86b-vdW": -0.45}, "r²SCAN mean Bader charges, e": {"Ta": 0.94, "Si": -0.47}, "r²SCAN chemical potentials, in eV from the pure elements'": {"Ta-rich": {"Ta": 0.0, "Si": -0.69}, "Si-rich": {"Ta": -1.38, "Si": 0.0}}}, "sites": {"on the Ta site": {"solution energy, eV": {"against pure Ta": {"r²SCAN": 7.23, "PBEsol": 6.44, "RPBE": 6.41, "optB86b-vdW": 6.34}, "Ta-rich": {"r²SCAN": 7.23, "PBEsol": 6.44, "RPBE": 6.41, "optB86b-vdW": 6.34}, "Si-rich": {"r²SCAN": 5.85, "PBEsol": 4.7, "RPBE": 5.08, "optB86b-vdW": 4.98}}, "agreement": "r²SCAN, PBEsol, RPBE and optB86b-vdW put its value against pure Ta from 6.34 to 7.23 eV, a spread of 12% of r²SCAN's value.", "in r²SCAN": {"guest's nearest atoms' distances, Å": {"Si": [2.74, 2.75, 2.75, 2.75, 2.92, 2.92, 2.92, 2.92, 2.99, 3.0], "Ta": [3.24, 3.25, 3.25, 3.25]}, "guest's Bader charge, e": 0.37, "guest's Bader volume, Å³": 18.9, "guest's moment, μB": 0.0, "relaxation volume, Å³": 16.6, "those distances in the perfect crystal, Å": {"Si": [2.6, 2.6, 2.6, 2.6, 2.72, 2.72, 2.72, 2.72, 2.83, 2.83], "Ta": [3.24, 3.24, 3.24, 3.24]}, "guest's distance from the site, Å": 0.01, "largest move of a host atom, Å": 0.21, "strain energy of the fixed cell, eV": 0.07, "atoms around the guest (x y z from it, Å)": "Si 1.27 0.68 2.34; Si -1.27 -0.69 2.34; Si -1.27 0.67 -2.34; Si 1.27 -0.68 -2.34; Si -2.54 1.43 0.06; Si 2.54 1.43 -0.07; Si 2.54 -1.44 0.06; Si -2.54 -1.44 -0.07; Si 0.00 2.99 0.00; Si 0.00 -3.00 0.00; Ta -1.18 2.07 2.20; Ta 1.18 2.07 -2.21; Ta 1.18 -2.08 2.20; Ta -1.18 -2.08 -2.21"}}, "on the Si site": {"solution energy, eV": {"against pure Si": {"r²SCAN": 3.55, "PBEsol": 3.39, "RPBE": 3.46, "optB86b-vdW": 3.28}, "Ta-rich": {"r²SCAN": 2.86, "PBEsol": 2.52, "RPBE": 2.79, "optB86b-vdW": 2.6}, "Si-rich": {"r²SCAN": 3.55, "PBEsol": 3.39, "RPBE": 3.46, "optB86b-vdW": 3.28}}, "agreement": "r²SCAN, PBEsol, RPBE and optB86b-vdW put its value against pure Si from 3.28 to 3.55 eV, a spread of 8% of r²SCAN's value.", "in r²SCAN": {"guest's nearest atoms' distances, Å": {"Ta": [2.71, 2.71, 2.82, 2.82, 2.88], "Si": [2.73, 2.74, 2.81, 2.91, 2.91, 3.19, 3.19, 3.32, 3.32]}, "guest's Bader charge, e": -0.32, "guest's Bader volume, Å³": 19.5, "guest's moment, μB": 0.0, "relaxation volume, Å³": 13.2, "those distances in the perfect crystal, Å": {"Si": [2.55, 2.55, 2.62, 2.83, 2.83, 3.15, 3.15], "Ta": [2.6, 2.6, 2.72, 2.72, 2.83]}, "guest's distance from the site, Å": 0.03, "largest move of a host atom, Å": 0.19, "strain energy of the fixed cell, eV": 0.05, "atoms around the guest (x y z from it, Å)": "Ta 1.28 -0.71 2.28; Ta 0.02 1.47 -2.29; Si -1.28 0.70 2.31; Si -0.03 -1.46 -2.31; Si -2.43 -1.40 0.00; Ta 0.01 -2.82 -0.01; Ta -2.44 1.42 0.00; Ta 2.49 1.44 0.00; Si 2.58 -1.35 0.03; Si 0.12 2.91 -0.04; Si -1.16 -2.00 2.19; Si -2.31 -0.01 -2.19; Si 1.24 2.17 2.19; Si 2.50 -0.01 -2.19"}}}, "compared": {"Ta-rich": {"lowest of these sites": {"r²SCAN": "Si site", "PBEsol": "Si site", "RPBE": "Si site", "optB86b-vdW": "Si site"}, "each route's highest saddle over the guest on its lowest site, eV": {"by Si vacancies": {"r²SCAN": 1.78, "PBEsol": 1.97, "RPBE": 1.61, "optB86b-vdW": 1.77}}}, "Si-rich": {"lowest of these sites": {"r²SCAN": "Si site", "PBEsol": "Si site", "RPBE": "Si site", "optB86b-vdW": "Si site"}, "each route's highest saddle over the guest on its lowest site, eV": {"by Si vacancies": {"r²SCAN": 2.47, "PBEsol": 2.84, "RPBE": 2.28, "optB86b-vdW": 2.45}}}}, "run_times": ["r²SCAN relaxation of the perfect supercell, in our DFT code (162 atoms): 145 s on 16 vCPUs (AMD EPYC).", "r²SCAN single points at the full cutoff, on the fine mesh with a search for lower electronic states, and on the coarse mesh, in our DFT code (162 atoms): 557 s on 32 vCPUs (AMD EPYC).", "single points in PBEsol, RPBE, optB86b-vdW, in our DFT code (162 atoms): 196 s on 8 vCPUs (AMD EPYC).", "relaxations of a reference crystal or molecule in each functional, in our DFT code, 8 runs (1 to 9 atoms): 5 to 50 s each on 8 vCPUs (AMD EPYC, Intel Xeon 6975P-C).", "a search for single sites' forms with the learned potential PET-OMat-S 1.0, which only proposes structures, 2 runs (162 atoms): 71 to 80 s each on 4 vCPUs (AMD EPYC).", "r²SCAN relaxations of one site, in our DFT code, 2 runs (162 atoms): 135 to 154 s each on 8 vCPUs (AMD EPYC 9755, Intel Xeon 6975P-C).", "r²SCAN single points at the full cutoff, on the fine mesh with a search for lower electronic states, and on the coarse mesh, in our DFT code, 2 runs (162 atoms): 32 s each on one H100.", "single points in PBEsol, RPBE, optB86b-vdW, in our DFT code, 2 runs (162 atoms): 10 to 12 s each on one H100."]}